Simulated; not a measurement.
{"material": "amorphous SiO₂/largely crystalline HfO₂ with an oxide layer of 75% Li and 25% Sc", "family": "dipole layers between amorphous silica and largely crystalline hafnia", "design": {"dopant": "Li", "codopant": "Sc", "share": 25}, "added_cations_1e14_per_cm2": {"Li": 5.44, "Sc": 1.81}, "method": "Learned potentials made this structure. NEP89 quenched the two films, and PET-MAD relaxed them, and then, with every mass set to 25 u, melted the middle of the stack at 5000 K, held it at 3200 K for 4.5 ps, cooled it to 1400 K in 9 ps and then to 100 K, and relaxed it. r²SCAN at 500 eV (PAW, Γ point, dipole correction) then relaxed it for up to 12 steps, towards 0.12 eV/Å. Atoms tagged 0 stayed where the potentials put them, and those tagged 2 moved as one body. The undoped stacks' and crystalline oxides' values were calculated beforehand in the DFT code, with the same PAW files. A threshold shift is the vacuum step of a blank, which is the same stack with a layer of HfO₂, less this stack's.", "check_against_measurements": "This method missed its check: for six elements, differences between mean shifts were 0.32 V off, where 0.25 was allowed and predicting no change gives 0.44. That supports a large change's direction, and not its size. The other quantities are unchecked. No measured shift was compared for Li. Measured with Sc alone, in other stacks: −0.05 V for a whole film of its oxide, with fixed charge taken out (Adachi et al., ECS Transactions 11(4), 157, 2007).", "limits": "There is no silicon channel, gate metal or fixed charge, and the layer was put at the interface by hand. The potentials have no explicit long-range electrostatics. PET-MAD's energies favour large dipoles more than r²SCAN's do, so it probably exaggerates differences between layers. The slab's free faces can set its gap. The melt's height is fixed by an assumed volume for each oxide, which the added thickness mostly repeats.", "note": "This is one small glass. Its step scatters from glass to glass by 0.6 to 1.2 V, depending on the layer, so only the mean of many is a prediction. A state's shares are as the DFT code divides it among the atoms, and another division would give other shares.", "zero_of_the_shifts": "The blank only adds HfO₂ to HfO₂, which should shift nothing, yet its vacuum step lies 0.26 ± 0.05 V from that of the stack with no layer, for an unknown cause. So the zero of these shifts is unsure by about that much, and those from the blank were mostly more negative than the measured ones.", "threshold_shift_of_all_cells_V": {"mean": -0.676, "standard_error": 0.066, "cells": 127, "mean_from_the_stack_with_no_layer": -0.414}, "r2SCAN": {"vacuum_step_hafnia_less_silica_eV": -0.632, "slab_gap_eV": 4.045, "highest_filled_state_shares": {"O": 0.95, "Si": 0.04, "Hf": 0.0, "Li": 0.01, "Sc": 0.0}, "lowest_empty_state_shares": {"O": 0.41, "Si": 0.0, "Hf": 0.57, "Li": 0.0, "Sc": 0.01}, "threshold_shift_V": -0.756, "largest_force_left_eV_per_angstrom": 0.08, "dopants": {"Li": {"effective_coordination_number": 3.56, "oxygen_bond_angstrom": 2.078, "share_of_its_oxygens_on_Si": 0.41, "share_of_its_oxygens_on_Hf": 0.68}, "Sc": {"effective_coordination_number": 5.28, "oxygen_bond_angstrom": 2.109, "share_of_its_oxygens_on_Si": 0.17, "share_of_its_oxygens_on_Hf": 0.92}}, "Si_O_Si_bridges": 45, "oxygens_on_one_Si": 6, "O_O_bonds": 0}, "structure_from_the_learned_potentials": {"cell_angstrom": [10.5, 10.5, 28.0], "elements": "O O O Si O O Si Si O O O O O O Si O O Si Si O O O Si O O Si Si Si Si O O O Si Si O O O O O O O O O Si O Si O O O O O O Si Si Si O Si O Si O Si O O Si O Si Si O O O O O O O Hf O O O Hf O O O Hf O O O O Hf Hf Hf O Hf Hf Hf O Hf Hf O Hf O Hf Hf O O O Hf Hf O O O O O Hf O O O Hf O O O Hf Hf O Hf O Hf Hf O O O O O O O O O Hf O O O O O O O Li O Li Li Sc O Li Li O Li O O O Sc", "tags": "00101011101100111000011000001111010101111000110011001100011111110000110021212221121112122211212111211121221221111212221222212111111222112222121211111111111111", "positions_angstrom": [[1.993, 1.491, 8.997], [4.124, 2.274, 7.6], [0.021, 6.589, 12.36], [9.264, 4.665, 6.076], [8.47, 8.825, 10.18], [5.684, 2.677, 5.569], [4.492, 10.209, 9.617], [3.578, 4.368, 11.176], [8.321, 0.791, 10.608], [8.797, 4.752, 7.631], [5.003, 9.27, 13.967], [0.683, 5.758, 9.828], [2.145, 7.383, 8.06], [10.11, 0.345, 8.753], [6.485, 5.498, 10.71], [7.192, 9.031, 12.49], [3.398, 3.846, 9.678], [0.971, 0.713, 7.99], [4.201, 2.12, 5.994], [4.209, 0.537, 5.632], [8.827, 8.846, 6.086], [3.58, 3.0, 12.032], [8.66, 10.372, 9.399], [0.707, 1.694, 6.707], [6.186, 9.282, 6.065], [2.077, 8.446, 6.828], [9.853, 7.606, 6.396], [4.667, 9.713, 6.453], [4.537, 1.775, 11.576], [2.876, 8.627, 12.511], [6.037, 2.264, 11.82], [6.678, 4.777, 9.262], [0.854, 7.152, 9.025], [8.83, 3.77, 11.406], [7.365, 2.613, 7.7], [4.981, 5.193, 11.322], [4.688, 10.034, 8.042], [3.062, 9.646, 10.151], [7.736, 4.969, 11.634], [0.998, 8.189, 10.305], [4.093, 0.504, 12.413], [10.065, 7.369, 8.022], [2.804, 2.816, 5.422], [7.881, 3.848, 8.617], [4.487, 1.297, 10.026], [6.976, 2.342, 13.126], [1.689, 9.894, 7.432], [1.978, 3.761, 7.698], [10.394, 4.107, 11.696], [6.597, 7.095, 10.721], [3.549, 8.567, 6.152], [7.71, 10.076, 8.089], [1.926, 9.205, 11.221], [0.733, 5.473, 11.438], [2.926, 2.761, 8.567], [8.186, 3.61, 5.403], [1.425, 3.113, 6.313], [5.737, 9.485, 10.353], [6.564, 9.73, 13.822], [6.908, 0.86, 13.842], [3.604, 9.851, 13.415], [8.475, 2.651, 12.525], [9.993, 1.291, 14.224], [7.004, 8.653, 10.91], [9.304, 6.249, 5.659], [7.235, 2.443, 6.077], [7.643, 9.903, 6.478], [7.726, 0.898, 5.787], [8.772, 3.352, 9.856], [2.369, 5.32, 11.779], [0.268, 4.088, 5.742], [0.856, 7.983, 5.844], [8.421, 4.66, 22.545], [7.164, 8.269, 18.338], [1.876, 2.908, 22.169], [2.111, 2.91, 15.231], [8.418, 1.161, 22.54], [0.405, 9.909, 20.783], [9.791, 8.158, 21.07], [7.764, 6.409, 14.646], [3.904, 10.443, 16.685], [0.403, 2.91, 20.781], [10.399, 2.943, 15.35], [5.2, 3.925, 16.472], [4.161, 5.546, 14.736], [3.128, 9.916, 20.585], [1.809, 8.445, 18.134], [1.877, 9.909, 22.171], [1.877, 6.407, 22.164], [7.128, 6.408, 22.172], [6.55, 3.564, 14.046], [7.695, 10.297, 18.666], [4.543, 8.16, 21.067], [0.328, 9.872, 18.072], [3.171, 8.161, 22.537], [3.138, 4.333, 16.243], [0.378, 6.477, 18.168], [8.561, 2.891, 16.182], [7.124, 2.908, 22.169], [8.821, 9.801, 17.116], [8.88, 2.985, 18.15], [2.431, 1.184, 16.428], [0.728, 1.159, 22.597], [1.893, 0.633, 18.408], [3.172, 4.658, 22.535], [9.791, 1.159, 21.069], [3.533, 9.748, 18.487], [5.98, 8.162, 22.597], [5.653, 2.907, 20.779], [0.756, 10.494, 16.222], [4.532, 8.07, 18.985], [9.96, 4.809, 18.882], [6.06, 5.135, 15.171], [3.13, 6.41, 20.581], [3.286, 2.79, 17.536], [5.656, 6.41, 20.782], [4.538, 1.158, 21.069], [0.73, 4.661, 22.595], [4.806, 4.915, 18.96], [8.379, 9.909, 20.586], [7.126, 9.909, 22.169], [9.789, 4.659, 21.07], [8.422, 8.159, 22.543], [9.706, 6.502, 14.319], [0.73, 8.156, 22.596], [6.459, 6.095, 18.748], [7.913, 7.922, 16.47], [0.093, 4.805, 14.725], [2.087, 5.636, 17.385], [9.521, 0.968, 18.954], [6.401, 6.465, 16.771], [8.378, 6.409, 20.587], [0.406, 6.408, 20.775], [5.979, 4.658, 22.594], [4.647, 0.995, 19.033], [9.698, 6.85, 16.566], [4.542, 4.658, 21.065], [5.977, 1.158, 22.596], [3.124, 2.904, 20.582], [3.17, 1.16, 22.545], [7.327, 4.382, 18.442], [8.375, 2.912, 20.585], [9.931, 8.152, 18.98], [5.658, 9.91, 20.776], [9.937, 8.397, 11.582], [7.241, 9.248, 15.172], [1.909, 2.601, 18.94], [8.32, 0.822, 15.531], [0.523, 10.121, 14.2], [7.11, 1.629, 18.16], [3.363, 6.55, 18.683], [3.421, 6.525, 13.254], [0.342, 2.752, 17.285], [9.532, 1.025, 12.003], [2.546, 10.486, 14.418], [10.043, 8.432, 14.34], [0.785, 10.057, 11.984], [5.342, 2.867, 18.29]]}, "structure_after_r2SCAN": {"cell_angstrom": [10.5, 10.5, 28.0], "elements": "O O O Si O O Si Si O O O O O O Si O O Si Si O O O Si O O Si Si Si Si O O O Si Si O O O O O O O O O Si O Si O O O O O O Si Si Si O Si O Si O Si O O Si O Si Si O O O O O O O Hf O O O Hf O O O Hf O O O O Hf Hf Hf O Hf Hf Hf O Hf Hf O Hf O Hf Hf O O O Hf Hf O O O O O Hf O O O Hf O O O Hf Hf O Hf O Hf Hf O O O O O O O O O Hf O O O O O O O Li O Li Li Sc O Li Li O Li O O O Sc", "tags": "00101011101100111000011000001111010101111000110011001100011111110000110021212221121112122211212111211121221221111212221222212111111222112222121211111111111111", "positions_angstrom": [[1.993, 1.491, 8.997], [4.124, 2.274, 7.6], [0.182, 6.461, 12.347], [9.264, 4.665, 6.076], [8.522, 8.705, 10.065], [5.684, 2.677, 5.569], [4.57, 10.127, 9.63], [3.684, 4.234, 11.2], [8.403, 0.618, 10.682], [8.797, 4.752, 7.631], [5.218, 9.026, 13.854], [0.773, 5.734, 9.796], [2.145, 7.383, 8.06], [10.11, 0.345, 8.753], [6.568, 5.382, 10.768], [7.416, 8.843, 12.446], [3.461, 3.783, 9.689], [0.971, 0.713, 7.99], [4.201, 2.12, 5.994], [4.209, 0.537, 5.632], [8.827, 8.846, 6.086], [3.739, 2.862, 12.037], [8.692, 10.287, 9.396], [0.707, 1.694, 6.707], [6.186, 9.282, 6.065], [2.077, 8.446, 6.828], [9.853, 7.606, 6.396], [4.667, 9.713, 6.453], [4.707, 1.64, 11.596], [3.019, 8.478, 12.439], [6.216, 2.09, 11.839], [6.687, 4.732, 9.282], [0.854, 7.152, 9.025], [8.938, 3.617, 11.361], [7.365, 2.613, 7.7], [5.074, 5.072, 11.381], [4.688, 10.034, 8.042], [3.119, 9.592, 10.136], [7.822, 4.793, 11.642], [1.013, 8.171, 10.299], [4.275, 0.356, 12.412], [10.065, 7.369, 8.022], [2.804, 2.816, 5.422], [7.881, 3.848, 8.617], [4.615, 1.206, 10.04], [7.225, 2.08, 13.095], [1.689, 9.894, 7.432], [1.978, 3.761, 7.698], [10.502, 3.997, 11.575], [6.696, 6.969, 10.762], [3.549, 8.567, 6.152], [7.71, 10.076, 8.089], [2.018, 9.105, 11.222], [0.852, 5.363, 11.387], [2.926, 2.761, 8.567], [8.186, 3.61, 5.403], [1.425, 3.113, 6.313], [5.802, 9.336, 10.335], [6.792, 9.475, 13.817], [7.158, 0.6, 13.816], [3.816, 9.644, 13.353], [8.703, 2.458, 12.471], [10.25, 1.03, 14.261], [7.102, 8.53, 10.875], [9.304, 6.249, 5.659], [7.235, 2.443, 6.077], [7.643, 9.903, 6.478], [7.726, 0.898, 5.787], [8.793, 3.257, 9.802], [2.466, 5.172, 11.773], [0.268, 4.088, 5.742], [0.856, 7.983, 5.844], [8.885, 4.242, 22.505], [7.597, 7.911, 18.312], [2.341, 2.489, 22.129], [2.498, 2.57, 15.219], [8.883, 0.743, 22.5], [0.869, 9.49, 20.743], [10.256, 7.74, 21.03], [8.113, 6.072, 14.606], [4.239, 10.055, 16.623], [0.867, 2.492, 20.741], [10.79, 2.672, 15.315], [5.604, 3.575, 16.462], [4.496, 5.228, 14.762], [3.592, 9.497, 20.545], [2.225, 8.04, 18.094], [2.341, 9.49, 22.131], [2.342, 5.989, 22.124], [7.592, 5.99, 22.132], [6.855, 3.268, 14.064], [8.093, 9.931, 18.651], [5.008, 7.742, 21.027], [0.735, 9.477, 18.072], [3.636, 7.742, 22.497], [3.543, 3.952, 16.247], [0.783, 6.095, 18.134], [8.968, 2.716, 16.165], [7.588, 2.489, 22.129], [9.195, 9.436, 17.08], [9.317, 2.634, 18.127], [2.775, 0.826, 16.426], [1.193, 0.741, 22.557], [2.313, 0.225, 18.41], [3.636, 4.239, 22.495], [10.255, 0.74, 21.029], [3.951, 9.331, 18.427], [6.444, 7.744, 22.557], [6.117, 2.489, 20.739], [1.11, 10.11, 16.236], [4.974, 7.656, 18.934], [10.425, 4.397, 18.845], [6.4, 4.836, 15.181], [3.594, 5.992, 20.541], [3.71, 2.386, 17.52], [6.12, 5.992, 20.742], [5.003, 0.739, 21.029], [1.194, 4.243, 22.555], [5.24, 4.509, 18.924], [8.843, 9.49, 20.546], [7.591, 9.49, 22.129], [10.253, 4.241, 21.03], [8.886, 7.74, 22.503], [10.037, 6.198, 14.348], [1.195, 7.738, 22.556], [6.882, 5.737, 18.712], [8.3, 7.63, 16.411], [0.505, 4.511, 14.607], [2.484, 5.248, 17.366], [9.945, 0.558, 18.925], [6.808, 6.135, 16.748], [8.842, 5.99, 20.547], [0.87, 5.99, 20.735], [6.443, 4.24, 22.554], [5.139, 0.552, 18.976], [10.076, 6.472, 16.545], [5.006, 4.24, 21.025], [6.442, 0.74, 22.556], [3.589, 2.486, 20.542], [3.634, 0.742, 22.505], [7.781, 4.04, 18.437], [8.839, 2.494, 20.545], [10.35, 7.752, 18.946], [6.122, 9.491, 20.736], [9.988, 8.258, 11.684], [7.437, 8.933, 15.159], [2.361, 2.188, 18.95], [8.594, 0.659, 15.558], [0.743, 9.838, 14.255], [7.565, 1.275, 18.065], [3.784, 6.147, 18.651], [3.689, 6.221, 13.346], [0.754, 2.331, 17.232], [9.788, 0.816, 12.014], [2.787, 10.228, 14.405], [10.21, 8.169, 14.432], [0.908, 9.932, 12.049], [5.768, 2.471, 18.249]]}, "run_times": ["melt and quench of 2 cells with the learned potential PET-MAD, 64 runs (158 atoms): 2,094 to 6,253 s each on 4 vCPUs (AMD EPYC, Intel Xeon).", "r²SCAN relaxation, 127 runs (158 atoms): 86 to 1,004 s each on 16 vCPUs (AMD EPYC, Intel Xeon).", "HSE06 single point, 4 runs (158 atoms): 359 to 595 s each on 16 vCPUs (AMD EPYC, Intel Xeon)."]}